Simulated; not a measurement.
{"formula": "MgIn6WO12", "space_group": "P-1", "property": "band gap", "method": {"name": "HSE06, without phonons or spin–orbit coupling", "program": "dft", "known_error": "In our one test on a magnet of a 4d or 5d metal HSE06's gap was about 2 eV wider than the measured one, and in 44 magnetic insulators of 3d metals it missed by 0.7 eV on average."}, "notes": ["Whether the gap is direct is judged in the zone of the magnetic cell, which is twice as large as the crystal's primitive cell and folds its bands.", "Spin–orbit coupling, which is left out, may change this gap.", "An atomic sphere holds only a third to three quarters of a 4d or 5d ion's spin.", "The remaining notes are on the crystal's structure and ground state.", "The crystal's structure is within 0.1 Å of space group R-3.", "The gap in r²SCAN+U may be too narrow, but a U on Mo or W can also open a gap in a crystal that is really a metal.", "The magnetic orders were compared without spin–orbit coupling, which is strong on W, and can change which is lowest.", "r²SCAN+U can choose the wrong magnetic order, or give one to a crystal that really has none.", "With a U, an order of the d orbitals can distort a crystal far more than it really does."], "caution": "Some of these results are doubtful; see the notes after them.", "structure": {"cell": {"a": 6.303, "b": 6.316, "c": 6.351, "alpha": 92.33, "beta": 91.85, "gamma": 91.74}, "sites": [["Mg", "1a", 0, 0, 0], ["In", "2i", 0.0569, 0.7613, 0.574], ["In", "2i", 0.2414, 0.4252, 0.9444], ["In", "2i", 0.4253, 0.9418, 0.2377], ["W", "1h", 0.5, 0.5, 0.5], ["O", "2i", 0.0433, 0.6879, 0.8964], ["O", "2i", 0.0967, 0.9524, 0.3101], ["O", "2i", 0.1993, 0.4241, 0.5811], ["O", "2i", 0.3079, 0.0959, 0.9568], ["O", "2i", 0.424, 0.8046, 0.5679], ["O", "2i", 0.4302, 0.5866, 0.1918]], "relaxed_in": "r²SCAN+U (U = 3 eV on W)", "starting_structure": "a calculated one from the Materials Project"}, "values": {"band_gap_eV": 0.46, "gap_type": "indirect", "least_direct_gap_eV": 0.51, "band_gap_with_spin_orbit_eV": null, "sizes_of_the_largest_moments_within_atomic_spheres_μB": {"W": 0.92}}, "ground_state": {"method": "r²SCAN+U", "program": "dft", "energy_above_hull_meV_per_atom": 57, "band_gap_eV": 0.6, "band_gap_with_spin_orbit_eV": 0.56, "magnetic_order": "antiferromagnetic"}, "notes_on_the_results": {"notes": ["HSE06 can hold up moments and open a false gap in a compound of a 4d or 5d metal that is really a metal, as many ruthenates and molybdates are.", "HSE06 with spin–orbit coupling isn't set up here for magnets. The change that the coupling makes in r²SCAN+U would leave a gap of 0.42 eV, but what it does to this partly filled shell there needn't hold in HSE06.", "The remaining notes are on the crystal's structure and ground state.", "The crystal's relaxation began in space group R-3 with 20 atoms in the primitive cell, and didn't keep that symmetry.", "Learned potentials relaxed some other structures of this formula and put them higher, and DFT didn't calculate them, so one may still be lower.", "The lowest calculated mixture of competing phases rests on the fitted energy of W, with which that metal's compounds are usually off by 0.1 eV for each of its atoms, and seldom by over 0.3. Alloys and other metal-rich compounds of W are left out in r²SCAN+U, and one of them might lower the mixture."]}, "run_times": {"this_property": ["HSE06 single point with band energies, 2 runs (40 atoms, 18 k-points, bands at 6 k-points, spin-polarised): 86 to 97 s each on 32 vCPUs (AMD EPYC).", "PBEsol+U single point, 6 runs (40 atoms, 6 k-points, spin-polarised): 16 to 24 s each on 4 vCPUs (AMD EPYC), summing to 1.9 min.", "PBEsol+U search for the lowest filling of the orbitals (40 atoms, 6 k-points, spin-polarised, light settings): 2.5 min on 4 vCPUs (AMD EPYC).", "Together these used 1.9 vCPU-hours."]}}